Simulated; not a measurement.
{"formula": "MoNi2Pt", "space_group": "Pnma", "property": "relaxed structure and formation energy", "method": {"name": "r²SCAN", "program": "dft", "known_error": "On alloys and other crystals with few anions or none in our tests, it missed measured formation enthalpies by 0.05 eV per atom and volumes by 1.5% on average. Its competing phases and elements may have used any of our builds. Put on one zero, their energies agreed within 0.13 meV per atom in nine of ten, but about one magnetic run in fifty ended in another state."}, "notes": ["A learned potential took the relaxation's first steps, and DFT finished it. No distortion of lower symmetry was looked for, except any that an order of spins or orbitals brings, so the crystal may be unstable against one.", "The values with spin–orbit coupling rest on a further run, with no atom moved. All the others leave it out.", "The hull is built from a list of measured and predicted phases of these elements, in the same method. Most of those were relaxed by a learned potential and then loosely by DFT, which in a few left the potential's cell as it was.", "In our tests the cohesive energies of 22 transition metals missed by 0.4 eV per atom on average, and a compound carries its elements' errors in proportion.", "The states at the Fermi level are averaged over about 0.1 eV.", "A label such as Ni1 counts that element's sites, in the structure's order.", "The formation energy is relative to bcc Mo, ferromagnetic fcc Ni and fcc Pt.", "Our list of phases has no other structure of this formula, so none was compared."], "values": {"formation_energy_eV_per_atom": -0.192, "energy_above_hull_meV_per_atom": 0, "cohesive_energy_eV_per_atom": 5.35, "band_gap_eV": 0.0, "states_at_fermi_level_per_eV_per_atom": 0.76, "unenhanced_sommerfeld_coefficient_mJ_per_K2_per_mol_of_atoms": 1.79, "density_g_per_cm3": 13.22, "volume_Å3_per_atom": 12.83, "magnetic_order": "none", "formation_energy_with_spin_orbit_eV_per_atom": -0.191, "band_gap_with_spin_orbit_eV": 0.0, "states_at_fermi_level_with_spin_orbit_per_eV_per_atom": 0.75, "dimensions_of_bonding": 3, "is_polar": false, "nearest_neighbours_Å": {"Mo–Ni": 2.47, "Ni–Pt": 2.57}, "neighbours": {"Mo": "8 Ni at 2.47 to 2.76 Å and 4 Pt (1 at 2.65, 1 at 2.67 and 2 at 2.69 Å) [anticuboctahedron]", "Ni1": "4 Mo (1 at 2.47, 2 at 2.57 and 1 at 2.68 Å), 4 Ni (1 at 2.59, 2 at 2.62 and 1 at 2.71 Å) and 4 Pt (1 at 2.63, 1 at 2.64 and 2 at 2.67 Å) [anticuboctahedron]", "Ni2": "4 Mo (1 at 2.52, 2 at 2.61 and 1 at 2.76 Å), 4 Pt (1 at 2.57, 1 at 2.58 and 2 at 2.63 Å) and 4 Ni (1 at 2.59, 2 at 2.62 and 1 at 2.71 Å) [anticuboctahedron]", "Pt": "8 Ni at 2.57 to 2.67 Å and 4 Mo (1 at 2.65, 1 at 2.67 and 2 at 2.69 Å) [anticuboctahedron]"}, "shortest_distances_of_other_pairs_Å": {"Mo–Mo": 3.51, "Pt–Pt": 3.67}, "lowest_mixture_of_other_formulas": [{"formula": "MoPt", "space_group": "Pmma", "share_of_atoms": 0.5, "formation_energy_eV_per_atom": -0.348, "structure_is_from": "the Materials Project"}, {"formula": "Ni", "share_of_atoms": 0.5}], "energy_above_that_mixture_meV_per_atom": -18}, "structure": {"cell": {"a": 9.259, "b": 4.304, "c": 5.149}, "sites": [["Mo", "4c", 0.0743, 0.25, 0.2344], ["Ni", "4c", 0.0782, 0.25, 0.7539], ["Ni", "4c", 0.3343, 0.25, 0.4978], ["Pt", "4c", 0.3299, 0.25, 0.9961]], "relaxed_in": "r²SCAN", "before_relaxation": {"source": "a guess, made by putting other elements into another crystal's structure, and relaxing or resizing it with learned potentials", "space_group": "Pnma", "cell": {"a": 9.255, "b": 4.295, "c": 5.187}, "sites": [["Mo", "4c", 0.0735, 0.25, 0.2326], ["Ni", "4c", 0.0778, 0.25, 0.7528], ["Ni", "4c", 0.3339, 0.25, 0.495], ["Pt", "4c", 0.3301, 0.25, 0.9921]]}}, "notes_on_the_results": {"notes": ["The relaxed crystal is itself among the listed phases, one built by analogy with a form of MoNi₂Ir.", "No lower state came from starting with parallel or opposed spins."]}, "run_times": {"relaxation_and_ground_state": ["The learned potential PET-OMat, first guess at the structure, which DFT may not use (16 atoms): 8 s on 4 vCPUs (Intel Xeon).", "r²SCAN single point, 4 runs (16 atoms): from 21 s (168 k-points, light settings) to 28 s (48 k-points, spin-polarised) on 4 vCPUs (AMD EPYC), summing to 93 s.", "r²SCAN single point, 9 runs: from 13 s (16 atoms, 168 k-points, spin-polarised, light settings) to 46 s (32 atoms, 96 k-points, spin-polarised, light settings) on 16 vCPUs (AMD EPYC), summing to 2.9 min.", "r²SCAN relaxation (16 atoms, 180 k-points, 5 steps): 12 s on 16 vCPUs (AMD EPYC).", "r²SCAN single point with band energies (16 atoms, 252 k-points, bands at 210 k-points): 23 s on 16 vCPUs (AMD EPYC).", "r²SCAN single point with density of states (16 atoms, 108 k-points, 864-point k-mesh for the density of states): 19 s on 16 vCPUs (AMD EPYC).", "r²SCAN+SOC single point with density of states (16 atoms, 108 k-points, 864-point k-mesh for the density of states): 75 s on 16 vCPUs (AMD EPYC).", "Together these used 87 vCPU-minutes."]}}